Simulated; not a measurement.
{"formula": "RbCoBr3", "space_group": "P6_3/mmc", "property": "refractive index and optical absorption", "method": {"name": "r²SCAN+U+rVV10 by independent particles, moved to HSE06's gap, without excitons, local fields, phonons or spin–orbit coupling", "program": "dft", "known_error": "We have no test on magnets, and in our tests on 54 other crystals with direct gaps over 1.2 eV, it missed the refractive index measured below the gap by 3% on average."}, "notes": ["In a magnet one shift for all transitions is crude, and those within an ion's own shell, which colour many such crystals, are missing.", "The onsets share the error of HSE06's gap. In our tests on 44 magnetic insulators of 3d metals, HSE06 missed the measured gap, mostly an edge of absorption, by 0.7 eV on average, and was usually too wide.", "The remaining notes are on the crystal's structure and ground state.", "In our tests on five chlorides and bromides, the gap in r²SCAN with a U was up to 1.5 eV too narrow.", "r²SCAN+U+rVV10 can choose the wrong magnetic order, or give one to a crystal that really has none."], "caution": "Some of these results are doubtful; see the notes after them.", "structure": {"cell": {"a": 7.347, "c": 6.195}, "sites": [["Rb", "2c", "1/3", "2/3", 0.25], ["Co", "2a", 0, 0, 0], ["Br", "6h", 0.836, 0.672, 0.25]], "relaxed_in": "r²SCAN+U+rVV10 (U = 2.3 eV on Co)", "starting_structure": "a calculated one from the Materials Project"}, "values": {"refractive_index_at_long_wavelengths": 1.85, "electronic_permittivity": 3.42, "refractive_index_at_589_nm": 1.89, "refractive_index_at_589_nm_by_polarisation": {"across c": 1.88, "along c": 1.91}, "birefringence_at_long_wavelengths": 0.022, "birefringence_at_589_nm": 0.023, "abbe_number": 27, "onset_of_direct_absorption_at_1_per_μm_eV": 3.79, "onset_above_band_gap_eV": 0.08, "onset_of_direct_absorption_at_10_per_μm_eV": 4.3, "direct_absorption_at_589_nm_per_μm": 0, "efficiency_of_an_ideal_solar_cell_0.5_μm_thick_by_direct_absorption_percent": 0.3}, "ground_state": {"method": "r²SCAN+U+rVV10", "program": "dft", "energy_above_hull_meV_per_atom": 4, "magnetic_order": "antiferromagnetic"}, "notes_on_the_results": {"notes": ["Every transition is moved up by 1.13 eV, which makes the least direct gap 3.71 eV, as in HSE06. That is also its band gap.", "The transition across r²SCAN+U+rVV10's least direct gap is forbidden or nearly so: its Kane energy 2|p|²/m is under 0.01 eV. The first transition at that point whose mean Kane energy is 1 eV or more lies 2.49 eV higher.", "Some polarisation reaches 1 per μm at 3.76 eV, and at 4.24 eV all of them do, a spread of 0.48 eV. By axis, it is first reached at 3.78 eV across c and 4.24 eV along c.", "Up to 11 eV, the mean ε₂, smoothed by 0.1 eV, has peaks of 1.7 at 5.1 eV, 2.7 at 6.8 eV, 5.4 at 9.1 eV and 5.3 at 9.7 eV.", "The order of its spins splits polarisations that the given structure makes alike, so the spread of the onsets is unsure, and the birefringence may owe something to that order."]}, "run_times": {"this_property": ["HSE06 single point with band energies, 2 runs (20 atoms, 18 k-points, spin-polarised): 22 s (bands at 1 k-point) and 33 s (bands at 8 k-points) on 32 vCPUs (AMD EPYC).", "r²SCAN+U+rVV10 single point with independent-particle optics (20 atoms, 108 k-points, 216 bands, k·p interpolation between the k-points, spin-polarised): 2.7 min on 16 vCPUs (Intel Xeon).", "r²SCAN+U+rVV10 single point with independent-particle optics (20 atoms, 108 k-points, 1 k-point for the optics, 64 empty bands, spin-polarised): 92 s on 16 vCPUs (Intel Xeon).", "Together these used 97 vCPU-minutes."]}}